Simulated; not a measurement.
{"material": "amorphous Mg₀.₈Ta₀.₂O₁.₃ on Si", "family": "amorphous insulators on silicon, germanium and other cubic channels", "design": {"channel": "Si", "host": "Mg", "guest": "Ta", "share": 0.2, "nitrogen": 0}, "what": "one periodic stack of amorphous Mg₀.₈Ta₀.₂O₁.₃ and Si(001), with two interfaces", "formula": "Mg48Ta12O94Si88", "method": "A stack is periodic, with two abrupt interfaces on Si(001), and has no native oxide, interlayer, hydrogen or fixed charge. The insulator has just enough extra anions to take the electrons of the faces' cut bonds. The insulator was melted and quenched between the faces by the learned potential PET-MAD, with every mass set to 25 u, under restraints that keep the channel whole, its back bonds free of anions, the anions apart and the film unpolarised. Then r²SCAN relaxed it for up to about eight steps at one k-point, with the channel's inner planes held, and lined up the two sides by the potentials at their atoms. The insulator's edges are medians over 6 cells of the glass alone, which PET-MAD quenched and r²SCAN relaxed. They are from PBE0 with 1/ε∞ of exact exchange, in one snapshot of PET-MAD's zero-point and 300 K vibrations. The channel's edges are HSE06's at r²SCAN's lattice, with the valence edge raised as spin–orbit coupling raises r²SCAN's. The code is our DFT code, but for the channel's lattice and spin–orbit shift and the glass's ε∞, which are VASP's.", "check_against_measurements": {"summary": "This method failed its check, against internal photoemission from one group on 12 channels and photoemission from seven groups on silicon. Between channels, a change in the insulator's conduction edge over the channel's valence edge was 0.68 eV off (root mean square), where 0.5 was allowed and predicting no change gives 0.70. A change of insulator was 0.69 eV off for electrons, against 0.64, and 0.87 for holes, against 0.92. Without silica, both were about twice as far off as predicting no change. Against internal photoemission, the conduction edges of insulators other than silica lay 0.5 eV too low on silicon, on average, and 0.5 eV too high on germanium. Barriers for holes were 0.7 eV too high on average, and Al₂O₃'s and HfO₂'s on silicon 0.9 to 2.3 eV too high. Nine of the alloy channels weren't compared, SiGe among them. The channel's gap, which the barrier for electrons subtracts, is unchecked, as are the density, the permittivity and the bonds.", "properties": {}}, "caveats": ["The potential feels no long-range field, and it sets where the ions near the interface end up, and so the interface's dipole. Melting eight pairs again in r²SCAN moved their mean barriers by up to 0.7 eV, and the standard errors leave that out.", "A stack has a gap if r²SCAN gives it over 0.3 eV at its one k-point. The others are averaged in, and the mean is unsound if they are the majority.", "By our own rule, a cell is partly crystallised if its cations' strongest Bragg peak is over half a perfect crystal's. Glassy ones have 0.15 to 0.4 of it, and some lie between.", "The hybrid's gaps of these glasses can miss those of real films by about 2 eV either way. Silica's is 9.9 eV against a measured 8.9 (Afanas'ev and Stesmans, 2000)."], "against_photoemission": "This very pair wasn't compared. In the check's MgO on Si, the insulator's conduction edge over the channel's valence edge is 0.80 eV below one group's measured value, and the barrier for holes is 0.31 eV above what follows from that group's gap of the insulator. This design may miss by another amount.", "this_stack": {"electron_barrier_ev": 2.088, "hole_barrier_ev": 2.932, "r2scan_gap_at_one_k_point_ev": 0.707}, "mean_of_all_stacks": {"electron_barrier_ev": 1.52, "hole_barrier_ev": 3.501, "percent_with_a_gap": 100.0}, "partly_crystallised": false, "strongest_bragg_peak_of_the_cations": 0.254, "mean_atom_of_the_channel_faces": {"bonds_to_insulator_anions": 1.938, "bonds_to_insulator_cations": 0.0, "bonds_along_the_face": 0.0, "share_with_under_four_bonds": 0.062}, "largest_force_left_ev_angstrom": 0.161, "quench_ps": 14.1, "structure_from_learned_potential": {"lattice_angstrom": [[10.88, 0.0, 0.0], [0.0, 10.88, 0.0], [0.0, 0.0, 31.955]], "sites_fractional": [["Si", 0.0126, 0.024, 0.4318], ["Si", 0.2256, 0.2333, 0.4302], ["Si", 0.9735, 0.4852, 0.4308], ["Si", 0.264, 0.7631, 0.4253], ["Si", 0.4591, 0.9871, 0.4282], ["Si", 0.7731, 0.2673, 0.4262], ["Si", 0.5115, 0.5243, 0.4243], ["Si", 0.712, 0.7235, 0.4111], ["Si", 0.1221, 0.3805, 0.3875], ["Si", 0.3635, 0.1289, 0.384], ["Si", 0.1181, 0.878, 0.3874], ["Si", 0.3745, 0.6305, 0.3804], ["Si", 0.6222, 0.3728, 0.3862], ["Si", 0.8814, 0.1289, 0.3836], ["Si", 0.6152, 0.8924, 0.3842], ["Si", 0.8765, 0.6216, 0.3826], ["Si", 0.0043, 0.2543, 0.3411], ["Si", 0.2442, 0.9978, 0.3415], ["Si", 0.0006, 0.7528, 0.3419], ["Si", 0.2482, 0.499, 0.3417], ["Si", 0.498, 0.2492, 0.3422], ["Si", 0.7533, 0.0043, 0.3417], ["Si", 0.5024, 0.7537, 0.3396], ["Si", 0.746, 0.4958, 0.3408], ["Si", 0.125, 0.125, 0.2979], ["Si", 0.375, 0.375, 0.2979], ["Si", 0.125, 0.625, 0.2979], ["Si", 0.375, 0.875, 0.2979], ["Si", 0.625, 0.125, 0.2979], ["Si", 0.875, 0.375, 0.2979], ["Si", 0.625, 0.625, 0.2979], ["Si", 0.875, 0.875, 0.2979], ["Si", 0.0, 0.0, 0.2553], ["Si", 0.25, 0.25, 0.2553], ["Si", 0.0, 0.5, 0.2553], ["Si", 0.25, 0.75, 0.2553], ["Si", 0.5, 0.0, 0.2553], ["Si", 0.75, 0.25, 0.2553], ["Si", 0.5, 0.5, 0.2553], ["Si", 0.75, 0.75, 0.2553], ["Si", 0.125, 0.375, 0.2128], ["Si", 0.375, 0.125, 0.2128], ["Si", 0.125, 0.875, 0.2128], ["Si", 0.375, 0.625, 0.2128], ["Si", 0.625, 0.375, 0.2128], ["Si", 0.875, 0.125, 0.2128], ["Si", 0.625, 0.875, 0.2128], ["Si", 0.875, 0.625, 0.2128], ["Si", 0.0, 0.25, 0.1702], ["Si", 0.25, 0.0, 0.1702], ["Si", 0.0, 0.75, 0.1702], ["Si", 0.25, 0.5, 0.1702], ["Si", 0.5, 0.25, 0.1702], ["Si", 0.75, 0.0, 0.1702], ["Si", 0.5, 0.75, 0.1702], ["Si", 0.75, 0.5, 0.1702], ["Si", 0.125, 0.125, 0.1277], ["Si", 0.375, 0.375, 0.1277], ["Si", 0.125, 0.625, 0.1277], ["Si", 0.375, 0.875, 0.1277], ["Si", 0.625, 0.125, 0.1277], ["Si", 0.875, 0.375, 0.1277], ["Si", 0.625, 0.625, 0.1277], ["Si", 0.875, 0.875, 0.1277], ["Si", 0.0032, 0.9996, 0.0838], ["Si", 0.2534, 0.2476, 0.0806], ["Si", 0.0072, 0.4979, 0.0846], ["Si", 0.2518, 0.7449, 0.0849], ["Si", 0.4968, 0.0045, 0.0823], ["Si", 0.7537, 0.2442, 0.0852], ["Si", 0.507, 0.4971, 0.086], ["Si", 0.7451, 0.7507, 0.0862], ["Si", 0.1388, 0.3864, 0.0379], ["Si", 0.3751, 0.1206, 0.0324], ["Si", 0.1202, 0.8616, 0.0418], ["Si", 0.3878, 0.6241, 0.0441], ["Si", 0.6295, 0.3692, 0.0435], ["Si", 0.8823, 0.1294, 0.0404], ["Si", 0.6279, 0.8779, 0.0421], ["Si", 0.8677, 0.6194, 0.0467], ["Si", 0.9941, 0.2751, 0.9989], ["Si", 0.2584, 0.9542, 0.9951], ["Si", 0.9647, 0.7541, 0.0025], ["Si", 0.2986, 0.493, 0.9948], ["Si", 0.4995, 0.2765, 0.9943], ["Si", 0.7756, 0.9785, 0.0011], ["Si", 0.4887, 0.7661, 0.0006], ["Si", 0.7737, 0.4758, 0.0028], ["O", 0.6256, 0.9019, 0.7768], ["O", 0.182, 0.1618, 0.6804], ["Mg", 0.27, 0.7756, 0.7459], ["O", 0.3285, 0.7535, 0.6124], ["Mg", 0.3946, 0.1679, 0.5812], ["O", 0.7355, 0.7325, 0.8763], ["Ta", 0.7663, 0.2268, 0.7246], ["Mg", 0.3687, 0.633, 0.4993], ["O", 0.2142, 0.1352, 0.8731], ["O", 0.762, 0.7544, 0.7075], ["O", 0.3475, 0.4825, 0.6331], ["Mg", 0.0883, 0.0488, 0.7217], ["O", 0.6232, 0.3176, 0.7393], ["O", 0.2236, 0.6882, 0.4659], ["O", 0.196, 0.954, 0.9484], ["O", 0.5047, 0.5221, 0.5512], ["O", 0.7509, 0.5001, 0.5381], ["Mg", 0.1405, 0.1283, 0.6181], ["Ta", 0.9278, 0.7749, 0.7047], ["O", 0.9949, 0.2373, 0.6209], ["Mg", 0.3123, 0.0337, 0.7795], ["O", 0.1345, 0.4116, 0.8145], ["Mg", 0.1564, 0.174, 0.5167], ["O", 0.6, 0.5157, 0.8783], ["O", 0.8451, 0.8073, 0.8047], ["Mg", 0.8621, 0.5123, 0.7643], ["O", 0.8935, 0.3898, 0.9839], ["O", 0.6198, 0.631, 0.4359], ["O", 0.6618, 0.9863, 0.5263], ["Mg", 0.2325, 0.507, 0.7759], ["Ta", 0.264, 0.7806, 0.8395], ["O", 0.0241, 0.743, 0.6558], ["Mg", 0.203, 0.8097, 0.6565], ["O", 0.603, 0.5187, 0.6881], ["Ta", 0.7389, 0.455, 0.6628], ["O", 0.3928, 0.3782, 0.9828], ["O", 0.1835, 0.723, 0.8921], ["O", 0.2252, 0.2289, 0.573], ["O", 0.45, 0.1902, 0.6392], ["O", 0.9475, 0.2012, 0.7238], ["O", 0.7142, 0.2233, 0.8832], ["Mg", 0.1087, 0.248, 0.9043], ["Ta", 0.2594, 0.8774, 0.5654], ["Mg", 0.8029, 0.9828, 0.7714], ["Mg", 0.0807, 0.3453, 0.5776], ["O", 0.6403, 0.7933, 0.589], ["O", 0.381, 0.7875, 0.5298], ["Mg", 0.0556, 0.2852, 0.7698], ["Mg", 0.0767, 0.0725, 0.8344], ["O", 0.6918, 0.5716, 0.783], ["Mg", 0.8718, 0.1491, 0.5124], ["O", 0.2184, 0.9109, 0.7102], ["O", 0.4921, 0.9442, 0.6691], ["Ta", 0.7521, 0.9259, 0.571], ["Mg", 0.942, 0.5176, 0.9344], ["O", 0.1744, 0.9973, 0.5328], ["O", 0.8673, 0.3794, 0.441], ["O", 0.2701, 0.2707, 0.4765], ["Mg", 0.7017, 0.743, 0.7669], ["Mg", 0.3042, 0.0126, 0.9031], ["O", 0.9357, 0.8885, 0.8965], ["Mg", 0.488, 0.8521, 0.6174], ["Ta", 0.4585, 0.4734, 0.8439], ["O", 0.7453, 0.2687, 0.6613], ["Ta", 0.2482, 0.4871, 0.6812], ["O", 0.1535, 0.1277, 0.7755], ["O", 0.269, 0.5258, 0.535], ["O", 0.3823, 0.8689, 0.8763], ["Mg", 0.6064, 0.153, 0.5067], ["Ta", 0.6254, 0.1081, 0.9134], ["O", 0.9363, 0.5768, 0.8221], ["O", 0.0011, 0.271, 0.5235], ["O", 0.1605, 0.3881, 0.7295], ["O", 0.4929, 0.0418, 0.4732], ["O", 0.0002, 0.684, 0.9589], ["Mg", 0.5107, 0.9311, 0.8275], ["O", 0.9761, 0.6587, 0.7434], ["Ta", 0.6234, 0.3958, 0.5575], ["Mg", 0.3773, 0.2136, 0.8575], ["O", 0.3692, 0.629, 0.8628], ["O", 0.3724, 0.8553, 0.9848], ["Mg", 0.7569, 0.579, 0.8431], ["Mg", 0.5487, 0.9743, 0.7262], ["Mg", 0.0014, 0.5896, 0.6187], ["Mg", 0.115, 0.6078, 0.5213], ["Mg", 0.555, 0.4811, 0.7477], ["O", 0.2111, 0.9612, 0.62], ["O", 0.1225, 0.1261, 0.4428], ["O", 0.6592, 0.9766, 0.8725], ["Mg", 0.0041, 0.9035, 0.5319], ["O", 0.2818, 0.574, 0.9528], ["O", 0.4132, 0.1081, 0.7339], ["O", 0.0519, 0.2138, 0.9588], ["O", 0.5238, 0.7155, 0.9541], ["O", 0.0149, 0.5114, 0.5646], ["O", 0.0032, 0.5369, 0.4765], ["O", 0.8194, 0.5685, 0.6278], ["Mg", 0.824, 0.2005, 0.8313], ["O", 0.7314, 0.5266, 0.9567], ["O", 0.371, 0.8675, 0.4375], ["O", 0.4135, 0.5155, 0.7872], ["O", 0.7381, 0.1959, 0.4685], ["O", 0.8429, 0.4595, 0.8845], ["O", 0.5195, 0.3208, 0.8264], ["O", 0.4433, 0.4918, 0.4671], ["O", 0.9527, 0.9923, 0.4766], ["Mg", 0.4744, 0.3634, 0.6538], ["Mg", 0.3605, 0.5888, 0.5841], ["O", 0.7357, 0.2484, 0.5523], ["Mg", 0.231, 0.5312, 0.8957], ["O", 0.4957, 0.2739, 0.5361], ["O", 0.4198, 0.9862, 0.5723], ["O", 0.132, 0.8896, 0.8307], ["Mg", 0.5459, 0.1967, 0.7818], ["O", 0.5932, 0.2599, 0.9535], ["O", 0.8621, 0.7935, 0.5555], ["O", 0.4568, 0.1112, 0.9073], ["Mg", 0.6487, 0.6474, 0.9203], ["Mg", 0.9149, 0.433, 0.5199], ["Ta", 0.9869, 0.4182, 0.8458], ["O", 0.9877, 0.2395, 0.8578], ["O", 0.7339, 0.1527, 0.7803], ["O", 0.0973, 0.463, 0.6519], ["Mg", 0.8342, 0.1764, 0.603], ["O", 0.8937, 0.3516, 0.7957], ["O", 0.947, 0.9296, 0.7299], ["O", 0.6951, 0.0769, 0.7072], ["O", 0.6187, 0.4052, 0.6156], ["O", 0.2575, 0.6423, 0.7048], ["O", 0.8756, 0.8711, 0.9884], ["O", 0.4391, 0.0911, 0.8181], ["O", 0.7081, 0.0277, 0.9583], ["O", 0.363, 0.8549, 0.7922], ["Mg", 0.3634, 0.3864, 0.512], ["Mg", 0.0744, 0.8233, 0.9251], ["O", 0.1257, 0.7699, 0.5527], ["O", 0.8453, 0.4254, 0.7093], ["O", 0.7229, 0.0334, 0.6165], ["Mg", 0.3365, 0.042, 0.6743], ["Mg", 0.3621, 0.7277, 0.9225], ["Mg", 0.5984, 0.0954, 0.6533], ["Mg", 0.6949, 0.3863, 0.9119], ["Mg", 0.0342, 0.2985, 0.6774], ["Mg", 0.2891, 0.2418, 0.7238], ["O", 0.3808, 0.3892, 0.7064], ["O", 0.0784, 0.4403, 0.9004], ["O", 0.898, 0.0338, 0.5608], ["O", 0.8866, 0.0279, 0.8277], ["Mg", 0.0127, 0.7276, 0.8008], ["O", 0.3386, 0.3901, 0.8753], ["Ta", 0.8137, 0.8857, 0.8586], ["Mg", 0.7579, 0.6537, 0.5738], ["Mg", 0.4935, 0.9213, 0.5205], ["O", 0.1928, 0.6774, 0.7941]]}, "structure_after_r2scan": {"lattice_angstrom": [[10.88, 0.0, 0.0], [0.0, 10.88, 0.0], [0.0, 0.0, 31.955]], "sites_fractional": [["Si", 0.0123, 0.0244, 0.431], ["Si", 0.2246, 0.2329, 0.4298], ["Si", 0.9718, 0.4853, 0.4304], ["Si", 0.2635, 0.7634, 0.4247], ["Si", 0.4582, 0.9862, 0.4277], ["Si", 0.7727, 0.2674, 0.4257], ["Si", 0.5106, 0.5246, 0.4238], ["Si", 0.7081, 0.721, 0.4092], ["Si", 0.1215, 0.3814, 0.3881], ["Si", 0.363, 0.1292, 0.3841], ["Si", 0.1169, 0.8775, 0.3875], ["Si", 0.3732, 0.6301, 0.3803], ["Si", 0.6205, 0.3723, 0.3864], ["Si", 0.8804, 0.1293, 0.3836], ["Si", 0.6155, 0.8942, 0.3843], ["Si", 0.8764, 0.6218, 0.3821], ["Si", 0.0044, 0.2544, 0.3412], ["Si", 0.2439, 0.9973, 0.3415], ["Si", 0.0008, 0.7529, 0.3413], ["Si", 0.2476, 0.4985, 0.3414], ["Si", 0.4977, 0.2485, 0.3419], ["Si", 0.7536, 0.0044, 0.3412], ["Si", 0.5019, 0.7525, 0.3396], ["Si", 0.7444, 0.4948, 0.3407], ["Si", 0.125, 0.125, 0.2979], ["Si", 0.375, 0.375, 0.2979], ["Si", 0.125, 0.625, 0.2979], ["Si", 0.375, 0.875, 0.2979], ["Si", 0.625, 0.125, 0.2979], ["Si", 0.875, 0.375, 0.2979], ["Si", 0.625, 0.625, 0.2979], ["Si", 0.875, 0.875, 0.2979], ["Si", 0.0, 0.0, 0.2553], ["Si", 0.25, 0.25, 0.2553], ["Si", 0.0, 0.5, 0.2553], ["Si", 0.25, 0.75, 0.2553], ["Si", 0.5, 0.0, 0.2553], ["Si", 0.75, 0.25, 0.2553], ["Si", 0.5, 0.5, 0.2553], ["Si", 0.75, 0.75, 0.2553], ["Si", 0.125, 0.375, 0.2128], ["Si", 0.375, 0.125, 0.2128], ["Si", 0.125, 0.875, 0.2128], ["Si", 0.375, 0.625, 0.2128], ["Si", 0.625, 0.375, 0.2128], ["Si", 0.875, 0.125, 0.2128], ["Si", 0.625, 0.875, 0.2128], ["Si", 0.875, 0.625, 0.2128], ["Si", 0.0, 0.25, 0.1702], ["Si", 0.25, 0.0, 0.1702], ["Si", 0.0, 0.75, 0.1702], ["Si", 0.25, 0.5, 0.1702], ["Si", 0.5, 0.25, 0.1702], ["Si", 0.75, 0.0, 0.1702], ["Si", 0.5, 0.75, 0.1702], ["Si", 0.75, 0.5, 0.1702], ["Si", 0.125, 0.125, 0.1277], ["Si", 0.375, 0.375, 0.1277], ["Si", 0.125, 0.625, 0.1277], ["Si", 0.375, 0.875, 0.1277], ["Si", 0.625, 0.125, 0.1277], ["Si", 0.875, 0.375, 0.1277], ["Si", 0.625, 0.625, 0.1277], ["Si", 0.875, 0.875, 0.1277], ["Si", 0.0021, 0.9995, 0.0839], ["Si", 0.2537, 0.2477, 0.0808], ["Si", 0.0073, 0.4974, 0.0848], ["Si", 0.251, 0.7455, 0.085], ["Si", 0.4962, 0.0039, 0.0823], ["Si", 0.7535, 0.2439, 0.0853], ["Si", 0.5064, 0.4974, 0.0862], ["Si", 0.745, 0.7502, 0.0864], ["Si", 0.1381, 0.386, 0.038], ["Si", 0.374, 0.12, 0.0322], ["Si", 0.118, 0.861, 0.0418], ["Si", 0.3859, 0.6236, 0.0443], ["Si", 0.6282, 0.3686, 0.0438], ["Si", 0.8807, 0.1283, 0.0402], ["Si", 0.626, 0.876, 0.0423], ["Si", 0.8669, 0.6179, 0.0471], ["Si", 0.9933, 0.274, 0.9994], ["Si", 0.2562, 0.9529, 0.9955], ["Si", 0.9623, 0.7528, 0.0027], ["Si", 0.2971, 0.4921, 0.9954], ["Si", 0.4975, 0.2764, 0.9949], ["Si", 0.773, 0.977, 0.0016], ["Si", 0.4862, 0.7646, 0.0006], ["Si", 0.7724, 0.4747, 0.003], ["O", 0.6229, 0.9001, 0.7764], ["O", 0.1808, 0.1612, 0.6801], ["Mg", 0.2674, 0.773, 0.7454], ["O", 0.3285, 0.7525, 0.6119], ["Mg", 0.3948, 0.1675, 0.5811], ["O", 0.7314, 0.7309, 0.8756], ["Ta", 0.765, 0.2255, 0.7247], ["Mg", 0.3665, 0.6334, 0.4987], ["O", 0.2116, 0.1306, 0.8728], ["O", 0.7601, 0.7525, 0.7071], ["O", 0.3453, 0.4799, 0.6329], ["Mg", 0.0869, 0.047, 0.7215], ["O", 0.6208, 0.3147, 0.7392], ["O", 0.2225, 0.6883, 0.4652], ["O", 0.1942, 0.9514, 0.9485], ["O", 0.5051, 0.5199, 0.5517], ["O", 0.7509, 0.4972, 0.538], ["Mg", 0.1403, 0.1268, 0.6177], ["Ta", 0.9258, 0.7735, 0.7042], ["O", 0.9944, 0.2348, 0.6205], ["Mg", 0.3111, 0.0306, 0.7782], ["O", 0.1339, 0.4078, 0.8151], ["Mg", 0.1571, 0.1726, 0.5164], ["O", 0.5983, 0.5126, 0.8785], ["O", 0.8416, 0.8046, 0.8044], ["Mg", 0.86, 0.5108, 0.7643], ["O", 0.8919, 0.3883, 0.9846], ["O", 0.6184, 0.6326, 0.4358], ["O", 0.6622, 0.9828, 0.526], ["Mg", 0.231, 0.5026, 0.7766], ["Ta", 0.2604, 0.7766, 0.8391], ["O", 0.0219, 0.7423, 0.6553], ["Mg", 0.2034, 0.8075, 0.657], ["O", 0.599, 0.5134, 0.6876], ["Ta", 0.7367, 0.4518, 0.6628], ["O", 0.3916, 0.3782, 0.983], ["O", 0.1803, 0.7199, 0.8918], ["O", 0.2252, 0.2273, 0.5728], ["O", 0.4504, 0.1899, 0.6391], ["O", 0.9464, 0.2, 0.724], ["O", 0.7118, 0.2216, 0.8833], ["Mg", 0.107, 0.2445, 0.9039], ["Ta", 0.2591, 0.876, 0.5654], ["Mg", 0.8012, 0.9803, 0.7709], ["Mg", 0.0803, 0.3432, 0.5772], ["O", 0.6398, 0.7919, 0.5888], ["O", 0.3805, 0.7874, 0.5294], ["Mg", 0.0537, 0.2832, 0.7697], ["Mg", 0.0751, 0.0682, 0.8337], ["O", 0.6899, 0.5695, 0.783], ["Mg", 0.8727, 0.1472, 0.5119], ["O", 0.2186, 0.9111, 0.7107], ["O", 0.4913, 0.9437, 0.6685], ["Ta", 0.7529, 0.9232, 0.5708], ["Mg", 0.9413, 0.5165, 0.9347], ["O", 0.1737, 0.9963, 0.5328], ["O", 0.8661, 0.3797, 0.4406], ["O", 0.2703, 0.2697, 0.4762], ["Mg", 0.6991, 0.7409, 0.7665], ["Mg", 0.303, 0.0101, 0.9032], ["O", 0.9324, 0.8852, 0.8964], ["Mg", 0.4878, 0.8508, 0.6171], ["Ta", 0.4572, 0.4699, 0.8441], ["O", 0.7447, 0.2661, 0.6613], ["Ta", 0.2463, 0.4873, 0.6809], ["O", 0.1524, 0.1259, 0.7753], ["O", 0.2691, 0.5249, 0.5346], ["O", 0.3781, 0.8661, 0.8759], ["Mg", 0.6078, 0.1509, 0.5066], ["Ta", 0.6231, 0.1066, 0.9135], ["O", 0.9351, 0.5745, 0.8221], ["O", 0.0015, 0.2694, 0.5231], ["O", 0.1578, 0.3878, 0.7296], ["O", 0.4943, 0.0409, 0.4727], ["O", 0.9977, 0.6826, 0.9591], ["Mg", 0.5077, 0.9284, 0.8272], ["O", 0.9732, 0.6575, 0.7431], ["Ta", 0.6228, 0.3933, 0.5572], ["Mg", 0.3745, 0.21, 0.857], ["O", 0.3655, 0.6251, 0.8626], ["O", 0.3704, 0.8545, 0.9852], ["Mg", 0.7552, 0.5776, 0.8429], ["Mg", 0.5481, 0.9724, 0.7253], ["Mg", 0.0001, 0.5879, 0.6185], ["Mg", 0.1142, 0.6059, 0.5211], ["Mg", 0.5534, 0.4776, 0.7479], ["O", 0.2109, 0.9595, 0.6201], ["O", 0.1219, 0.1257, 0.4425], ["O", 0.6574, 0.976, 0.8723], ["Mg", 0.0046, 0.9017, 0.5313], ["O", 0.2787, 0.5718, 0.9531], ["O", 0.4121, 0.1074, 0.7334], ["O", 0.0507, 0.2144, 0.9588], ["O", 0.5207, 0.7137, 0.9539], ["O", 0.0149, 0.5092, 0.5644], ["O", 0.002, 0.5371, 0.4761], ["O", 0.8185, 0.5659, 0.6282], ["Mg", 0.8211, 0.1983, 0.8315], ["O", 0.7298, 0.525, 0.957], ["O", 0.3707, 0.8668, 0.4375], ["O", 0.412, 0.513, 0.7875], ["O", 0.7385, 0.1964, 0.4683], ["O", 0.8414, 0.4582, 0.8848], ["O", 0.5162, 0.3177, 0.8255], ["O", 0.4439, 0.492, 0.467], ["O", 0.9527, 0.9911, 0.4759], ["Mg", 0.4739, 0.3634, 0.6545], ["Mg", 0.36, 0.5864, 0.584], ["O", 0.7348, 0.2448, 0.5522], ["Mg", 0.2297, 0.5271, 0.8957], ["O", 0.4955, 0.2719, 0.5359], ["O", 0.4195, 0.9857, 0.5721], ["O", 0.1251, 0.8826, 0.8299], ["Mg", 0.5435, 0.1928, 0.7811], ["O", 0.5901, 0.2585, 0.9538], ["O", 0.8619, 0.7904, 0.5554], ["O", 0.455, 0.1084, 0.9069], ["Mg", 0.6473, 0.646, 0.9203], ["Mg", 0.9147, 0.4315, 0.5195], ["Ta", 0.9851, 0.4159, 0.8459], ["O", 0.9852, 0.2368, 0.8577], ["O", 0.7325, 0.1503, 0.7803], ["O", 0.0951, 0.4613, 0.6521], ["Mg", 0.8341, 0.1743, 0.6024], ["O", 0.8913, 0.35, 0.7959], ["O", 0.9463, 0.9272, 0.73], ["O", 0.694, 0.0748, 0.7071], ["O", 0.6189, 0.402, 0.6154], ["O", 0.2563, 0.6464, 0.7018], ["O", 0.8718, 0.8686, 0.9886], ["O", 0.4362, 0.0879, 0.8175], ["O", 0.7051, 0.0254, 0.9586], ["O", 0.3598, 0.8517, 0.7922], ["Mg", 0.3635, 0.3853, 0.5117], ["Mg", 0.0719, 0.8212, 0.925], ["O", 0.1258, 0.7682, 0.5523], ["O", 0.8408, 0.4228, 0.71], ["O", 0.7253, 0.0294, 0.6168], ["Mg", 0.3362, 0.0414, 0.674], ["Mg", 0.3584, 0.7252, 0.9224], ["Mg", 0.5991, 0.0941, 0.6528], ["Mg", 0.6939, 0.3843, 0.912], ["Mg", 0.0336, 0.2963, 0.6771], ["Mg", 0.2869, 0.2408, 0.7235], ["O", 0.3772, 0.389, 0.7067], ["O", 0.0766, 0.4374, 0.9006], ["O", 0.8984, 0.0311, 0.5602], ["O", 0.8842, 0.0254, 0.8275], ["Mg", 0.0102, 0.727, 0.8006], ["O", 0.3381, 0.3861, 0.8758], ["Ta", 0.8112, 0.8839, 0.8583], ["Mg", 0.7561, 0.6507, 0.5738], ["Mg", 0.493, 0.921, 0.5202], ["O", 0.1913, 0.6732, 0.7933]]}, "definitions": "The barrier for holes is the channel's valence edge less the insulator's, and that for electrons is the insulator's conduction edge less the channel's. By our own rule, the glass's valence edge passes over one filled level for every 20 anions, which in oxides usually puts it 0.2 to 0.7 eV under the highest, and with nitrogen can put it further. Its conduction edge passes over up to as many empty levels that are spread over fewer than ten atoms.", "run_times": ["r²SCAN and HSE06 on the channel's crystal in our DFT code (8 atoms): 26 s on 16 vCPUs (Intel Xeon).", "melt, quench and vibrations of the glass with PET-MAD, 6 runs (115 atoms): 1,229 to 3,295 s each on 4 vCPUs (AMD EPYC, Intel Xeon).", "r²SCAN relaxation of the glass in our DFT code, 6 runs (115 atoms): 214 to 335 s each on 16 vCPUs (AMD EPYC, Intel Xeon).", "levels of the glass in our DFT code, once with HSE06 and twice with dielectric-dependent PBE0, 6 runs (115 atoms): 270 to 458 s each on 16 vCPUs (AMD EPYC, Intel Xeon).", "melt and quench of the insulator on the channel with PET-MAD, 10 runs (242 atoms): 735 to 1,507 s each on 16 vCPUs (AMD EPYC, Intel Xeon).", "r²SCAN relaxation of the stack in our DFT code, 10 runs (242 atoms): 134 to 417 s each on 16 vCPUs (AMD EPYC, Intel Xeon)."]}